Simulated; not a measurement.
{"formula": "La2Ir4GaGe3", "space_group": "P-4m2", "property": "relaxed structure and formation energy", "method": {"name": "r²SCAN", "program": "dft", "known_error": "On alloys and other crystals with few anions or none in our tests, it missed measured formation enthalpies by 0.05 eV per atom and volumes by 1.5% on average. Its competing phases and elements may have used any of our builds. Put on one zero, their energies agreed within 0.13 meV per atom in nine of ten, but about one magnetic run in fifty ended in another state."}, "notes": ["A learned potential took the relaxation's first steps, and DFT finished it. No distortion of lower symmetry was looked for, except any that an order of spins or orbitals brings, so the crystal may be unstable against one.", "The values with spin–orbit coupling rest on a further run, with no atom moved. All the others leave it out.", "The hull is built from a list of measured and predicted phases of these elements, in the same method. Most of those were relaxed by a learned potential and then loosely by DFT, which in a few left the potential's cell as it was.", "In our tests the cohesive energies of 22 transition metals missed by 0.4 eV per atom on average, and a compound carries its elements' errors in proportion.", "The states at the Fermi level are averaged over about 0.1 eV.", "A label such as Ir1 counts that element's sites, in the structure's order.", "The formation energy is relative to double hcp La, fcc Ir, α-Ga and diamond Ge.", "Our list of phases has no other structure of this formula, so none was compared."], "values": {"formation_energy_eV_per_atom": -0.869, "energy_above_hull_meV_per_atom": 0, "cohesive_energy_eV_per_atom": 5.95, "band_gap_eV": 0.0, "states_at_fermi_level_per_eV_per_atom": 0.6, "unenhanced_sommerfeld_coefficient_mJ_per_K2_per_mol_of_atoms": 1.42, "density_g_per_cm3": 11.85, "volume_Å3_per_atom": 18.7, "magnetic_order": "none", "formation_energy_with_spin_orbit_eV_per_atom": -0.859, "band_gap_with_spin_orbit_eV": 0.0, "states_at_fermi_level_with_spin_orbit_per_eV_per_atom": 0.52, "dimensions_of_bonding": 3, "is_polar": false, "nearest_neighbours_Å": {"Ir–Ge": 2.47, "Ir–Ga": 2.52, "La–Ir": 3.24}, "neighbours": {"La": "8 Ir (4 at 3.24 and 4 at 3.37 Å), 6 Ge (4 at 3.28 and 2 at 3.31 Å) and 2 Ga at 3.31 Å [1 more Ge at 3.93 Å]", "Ir1 and Ir2": "4 Ge at 2.51 Å, 4 Ir at 3.01 Å and 4 La at 3.37 Å", "Ir3": "3 Ge (1 at 2.47 and 2 at 2.52 Å), 2 Ga at 2.52 Å and 4 La at 3.24 Å", "Ga": "4 Ir at 2.52 Å, 4 Ge at 3.01 Å and 4 La at 3.31 Å", "Ge1": "4 Ir at 2.52 Å, 4 Ga at 3.01 Å and 4 La at 3.31 Å [distorted cuboctahedron]", "Ge2": "5 Ir (1 at 2.47 and 4 at 2.51 Å) and 4 La at 3.28 Å [1 more La at 3.93 Å]"}, "lowest_mixture_of_other_formulas": [{"formula": "LaIr2Ge2", "space_group": "P4/nmm", "share_of_atoms": 0.5, "formation_energy_eV_per_atom": -0.869, "structure_is_from": "the Materials Project"}, {"formula": "LaIr2GaGe", "space_group": "P4/nmm", "share_of_atoms": 0.5, "formation_energy_eV_per_atom": -0.869, "structure_is_by_analogy": true}], "energy_above_that_mixture_meV_per_atom": 0}, "structure": {"cell": {"a": 4.263, "c": 10.288}, "sites": [["La", "2g", 0, 0.5, 0.2539], ["Ir", "1a", 0, 0, 0], ["Ir", "1b", 0.5, 0.5, 0], ["Ir", "2g", 0, 0.5, 0.6311], ["Ga", "1c", 0.5, 0.5, 0.5], ["Ge", "1d", 0, 0, 0.5], ["Ge", "2g", 0, 0.5, 0.8715]], "relaxed_in": "r²SCAN", "before_relaxation": {"source": "a calculated one from the Alexandria database", "space_group": "P-4m2", "cell": {"a": 4.287, "c": 10.366}, "sites": [["La", "2g", 0, 0.5, 0.254], ["Ir", "1a", 0, 0, 0], ["Ir", "1b", 0.5, 0.5, 0], ["Ir", "2g", 0, 0.5, 0.6315], ["Ga", "1c", 0.5, 0.5, 0.5], ["Ge", "1d", 0, 0, 0.5], ["Ge", "2g", 0, 0.5, 0.8709]]}}, "notes_on_the_results": {"notes": ["The relaxed crystal is itself among the listed phases, one from Alexandria.", "No lower state came from starting with parallel or opposed spins."]}, "run_times": {"relaxation_and_ground_state": ["The learned potential PET-MAD, first guess at the structure, which DFT may not use (10 atoms): 17 s on 4 vCPUs (AMD EPYC).", "r²SCAN single point, 8 runs (10 atoms): from 11 s (192 k-points, light settings) to 34 s (192 k-points, spin-polarised, light settings) on 4 vCPUs (AMD EPYC), summing to 2.7 min.", "r²SCAN single point, 4 runs (20 atoms, spin-polarised, light settings): from 19 s (98 k-points) to 30 s (96 k-points) on 16 vCPUs (AMD EPYC), summing to 92 s.", "r²SCAN relaxation (10 atoms, 196 k-points, 6 steps): 32 s on 4 vCPUs (AMD EPYC).", "r²SCAN single point with band energies (10 atoms, 256 k-points, bands at 126 k-points): 14 s on 16 vCPUs (AMD EPYC).", "r²SCAN single point with density of states (10 atoms, 147 k-points, 1,176-point k-mesh for the density of states): 29 s on 4 vCPUs (AMD EPYC).", "r²SCAN+SOC single point with density of states (10 atoms, 147 k-points, 1,176-point k-mesh for the density of states): 39 s on 16 vCPUs (AMD EPYC).", "Together these used 55 vCPU-minutes."]}}